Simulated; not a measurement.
{"formula": "Mg2Rh3O8", "space_group": "C2/m", "property": "plasma frequency and Fermi velocity", "method": {"name": "r²SCAN", "program": "The DFT code and BoltzTraP2 26.3.1", "known_error": "In our tests on 28 metals, its plasma frequencies missed the measured ones by 13% in the median and were mostly too high, most of all in the magnets Fe and FeSn, at 1.7 and 2.6 times the measured."}, "notes": ["BoltzTraP2 interpolated the bands from 545 irreducible k-points. The sums over the Fermi surface are at 300 K, without spin–orbit coupling. The plasma frequency is Drude's, unscreened. All electrons are taken to have one mean free path λ, which isn't calculated. Correlations that make electrons heavier are left out.", "These are the figures of the magnetic order that is given, and can change much with that order.", "The remaining notes are on the crystal's structure and ground state.", "Without a U, r²SCAN can turn an insulating oxide or halide with moments into a metal.", "r²SCAN can give a metal moments that are too large, or that the real one lacks, and can choose the wrong order."], "caution": "The crystal's structure or ground state is in some doubt; see the notes after the results.", "structure": {"cell": {"a": 9.676, "b": 5.94, "c": 5.183, "beta": 100.89}, "sites": [["Mg", "4i", 0.2902, 0, 0.9195], ["Rh", "2a", 0, 0, 0], ["Rh", "4h", 0, 0.2563, 0.5], ["O", "4i", 0.1016, 0, 0.3723], ["O", "4i", 0.3943, 0, 0.6202], ["O", "8j", 0.121, 0.2298, 0.8602]], "relaxed_in": "r²SCAN", "starting_structure": "a calculated one from the Alexandria database"}, "values": {"plasma_frequency_eV": 1.31, "rms_fermi_velocity_1e5_m_per_s": 1.44, "resistivity_times_mean_free_path_1e-16_ohm_m2": 44.3, "lowest_plasma_frequency_eV": 0.27, "highest_plasma_frequency_eV": 2.1, "resistivity_times_mean_free_path_along_best_axis_1e-16_ohm_m2": 17.5, "resistivity_times_mean_free_path_along_worst_axis_1e-16_ohm_m2": 644}, "ground_state": {"method": "r²SCAN", "program": "dft", "energy_above_hull_meV_per_atom": 106, "magnetic_order": "antiferromagnetic", "kind_of_order_is_decided_in_this_method": false}, "notes_on_the_results": {"notes": ["The plasma frequency is 2.10 eV along b, 0.84 at 2° from c and 0.27 at 2° from the normal to the bc plane, with a root mean square of 1.31. On their own k-mesh, these sums have 0.36 states per eV and atom at the Fermi level.", "The resistivity times λ is 17.5 × 10⁻¹⁶ Ω m² along b, 110 at 3° from c and 644 at 3° from the normal to the bc plane, with a harmonic mean of 44.3.", "The remaining notes are on the crystal's structure and ground state.", "Another structure of this formula, one built by analogy in space group P6_3mc, lies 36 meV per atom below the crystal.", "The magnetic order is undecided, since the lowest states are too close to rank with confidence.", "The ground state leaves out spin–orbit coupling, which is strong on Rh, and can change or remove the moments, and with them the order and any gap."]}, "run_times": {"this_property": ["r²SCAN single point with band energies, 6 runs (26 atoms, 360 k-points, spin-polarised): from 39 s (bands at 84 k-points) to 71 s (bands at 320 k-points) on 16 vCPUs (AMD EPYC), summing to 5.7 min.", "BoltzTraP2, band interpolation and Boltzmann transport, 3 runs (26 atoms, 18 bands): from 5 s (84 irreducible k-points) to 5 s (545 irreducible k-points) on 4 vCPUs (AMD EPYC), summing to 15 s.", "Together these used 91 vCPU-minutes."]}}